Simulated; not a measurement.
{"formula": "Ca6Pt2O", "space_group": "P2_1/c", "property": "orbital make-up of the electronic states", "method": {"name": "r²SCAN, with Löwdin's projections of the states", "program": "our DFT code", "known_error": "In our tests on 61 crystals, our DFT code and VASP agreed within 0.05 eV on a centre and 1 point on a share nine times in ten, but another choice of orbitals often changes a share by 10 to 60% of itself, and typically moves a centre by 0.1 eV, or by 0.3 for an early metal's d and 0.7 for a metal's p."}, "notes": ["Our DFT code projects the states on free atoms' orbitals, made orthogonal by Löwdin's method, and our own script averages over energy, so counts and shares are approximate.", "A shell's centre is the mean energy of the middle 80% of its filled states, over all its element's atoms, and its marks are the means around their 10% and 90% points. Its count includes its share of the bonds, so a formally empty shell has one too.", "What a shell has below the lowest energy that is counted, as in the 2s bands of N, O and F, is left out, so its count can be short.", "Energies are from the Fermi level, and states are counted down to −12 eV. A shell may have gaps between its marks, so its centre is a mean and needn't be a level. Weight in a distant band can pull a mark far out, and the centre too.", "Densities of states are of both spins, and are converged to about 5%, except beside narrow peaks and in dips. Those at the Fermi level are averaged over about 0.1 eV, so beside a steep edge they take in its tail.", "The empty d shell of Ca is projected on for the shares, and not for the counts.", "The d shell of Ca is wide enough to take in part of the neighbours' states, so its weight at the Fermi level can be too high.", "These states are calculated without spin–orbit coupling, which would split Pt 5d."], "caution": "Some of these results are doubtful; see the notes after them.", "structure": {"cell": {"a": 6.558, "b": 7.489, "c": 11.244, "beta": 124.36}, "sites": [["Ca", "4e", 0.1231, 0.0364, 0.241], ["Ca", "4e", 0.2133, 0.6986, 0.06], ["Ca", "4e", 0.3646, 0.1578, 0.0577], ["Pt", "4e", 0.2875, 0.108, 0.751], ["O", "2a", 0, 0, 0]], "relaxed_in": "r²SCAN", "starting_structure": "a calculated one from the Alexandria database"}, "values": {"filled_shells": {"Pt 5d": {"electrons_per_atom": 9.5, "centre_eV": -3.02, "lower_mark_eV": -3.2, "upper_mark_eV": -2.8}, "O 2p": {"electrons_per_atom": 5.4, "centre_eV": -4.67, "lower_mark_eV": -5.0, "upper_mark_eV": -3.7}}, "states_at_the_fermi_level_per_eV_per_atom": 0.32, "mean_states_per_eV_per_atom_in_ranges_from_the_fermi_level": {"−1.5 to 0 eV": 0.38, "−0.3 to 0 eV": 0.33, "0 to 0.3 eV": 0.35, "0 to 1.5 eV": 0.64}, "shares_at_the_fermi_level_percent": {"Ca 3d": 53, "Pt 5d": 4, "O 2p": 2, "the rest": 41}, "states_at_the_fermi_level_per_eV_per_atom_of_its_element": {"Ca 3d": 0.26, "Pt 5d": 0.063, "O 2p": 0.045}}, "ground_state": {"method": "r²SCAN", "program": "our DFT code", "energy_above_hull_meV_per_atom": 62, "magnetic_order": "none"}, "notes_on_the_results": {"notes": ["Within 1.5 eV of the Fermi level the density of states, per eV and atom and averaged over about 0.1 eV, is highest (0.95) at +1.15 eV. Within 1.5 eV of the Fermi level it is lowest (0.27) at the lower end of that range.", "The rest of the states lies in shells that aren't named, such as most elements' outer s, or in no orbital, as between the atoms. At the Fermi level it is so large that the named shells are a poor description. Most metals' empty p shells aren't projected on, so their neighbours' counts and shares take in part of that weight."]}, "run_times": {"this_property": ["Our DFT code, r²SCAN single point with density of states, 2 runs (18 atoms, 120 k-points, 630-point k-mesh for the density of states): 1.8 to 2.6 min each on 16 vCPUs (Intel Xeon).", "Of these, the runs added for the analysis of the shells (methods run: r²SCAN) used 29 vCPU-minutes.", "Of these, the runs added for the analysis of the Fermi level (methods run: r²SCAN) used 42 vCPU-minutes.", "A calculation may also rest on runs that weren't added for it."]}}